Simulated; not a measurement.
{"formula": "Sr2ZnAsP", "space_group": "P2_1/m", "property": "band gap", "method": {"name": "HSE06, without phonons or spin–orbit coupling, but for the values that name the coupling", "program": "dft", "known_error": "In our tests on 150 semiconductors to which it gave 1 to 4 eV, HSE06 missed the measured gap by 0.3 eV on average, and was up to about 1 eV too narrow in ionic ones."}, "notes": ["Coordinates of k are in the reciprocal axes of the conventional cell."], "structure": {"cell": {"a": 7.399, "b": 4.218, "c": 9.173, "beta": 106.89}, "sites": [["Sr", "2e", 0.1834, 0.25, 0.4021], ["Sr", "2e", 0.2244, 0.25, 0.9583], ["Zn", "2e", 0.4978, 0.25, 0.7331], ["As", "2e", 0.6963, 0.25, 0.3055], ["P", "2e", 0.8152, 0.25, 0.8225]], "relaxed_in": "r²SCAN+rVV10", "starting_structure": "a calculated one from the Alexandria database"}, "values": {"band_gap_eV": 1.17, "gap_type": "direct", "valence_top_at": "Γ", "conduction_bottom_at": "Γ", "least_direct_gap_eV": 1.17, "band_gap_with_spin_orbit_eV": 1.16}, "ground_state": {"method": "r²SCAN+rVV10", "program": "dft", "energy_above_hull_meV_per_atom": 64, "band_gap_eV": 0.79, "magnetic_order": "none"}, "notes_on_the_results": {"notes": ["The conduction bands are as low at a point near k = (0.28, 0.48, −0.13), to within 0.01 eV.", "The gap with spin–orbit coupling is HSE06's, less the 0.01 eV that the coupling takes from the gap in r²SCAN on this structure.", "The remaining notes are on the crystal's structure and ground state.", "Another structure of this formula, one from OQMD in space group Cmc2_1, lies 64 meV per atom below the crystal."]}, "run_times": {"this_property": ["HSE06 single point with band energies (10 atoms, 70 k-points, bands at 7 k-points): 24 s on 16 vCPUs (Intel Xeon).", "r²SCAN single point, 2 runs (10 atoms): 6 s (36 k-points) and 12 s (144 k-points) on 4 vCPUs (AMD EPYC).", "r²SCAN single point with band energies (10 atoms, 96 k-points, bands at 161 k-points): 13 s on 16 vCPUs (Intel Xeon).", "r²SCAN single point with band energies, 2 runs (10 atoms, 96 k-points): 10 s (bands at 15 k-points) and 11 s (bands at 16 k-points) on 4 vCPUs (AMD EPYC).", "r²SCAN+SOC single point with band energies (10 atoms, 60 k-points, with a search for the band edges over many further k-points): 7 s on 16 vCPUs (AMD EPYC).", "Together these used 14 vCPU-minutes.", "Of these, the runs added for a study of the band edges with spin–orbit coupling (methods run: r²SCAN, r²SCAN+SOC) used 7.9 vCPU-minutes.", "A calculation may also rest on runs that weren't added for it."]}}